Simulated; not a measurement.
{"formula": "Pd2AgAu", "space_group": "R3m", "property": "electric field gradients and quadrupole couplings", "method": {"name": "r²SCAN", "program": "our DFT code", "known_error": "These runs use's own PAW data, which differ from the ground state's."}, "notes": ["The gradients are for atoms at rest. Vzz is the tensor's principal value of largest size. A coupling is the size of eQVzz/h, for the isotope's tabulated quadrupole moment Q (Stone, IAEA, INDC(NDS)-0833, 2021). A site's number counts its element's sites in the structure's order.", "Spin–orbit coupling is left out, which can move the gradients at and beside Au. In our tests it moved some heavy elements' by next to nothing, and Bi's in Bi₂Se₃ by over half."], "caution": "Some of these results are doubtful; see the notes after them.", "values": {"sites": {"Pd1": {"Vzz_1e21_V_per_m2": -1.95, "asymmetry": 0.0, "isotope": "105Pd", "quadrupole_coupling_size_MHz": 31.1, "highest_NQR_line_MHz": 9.32}, "Pd2": {"Vzz_1e21_V_per_m2": -1.89, "asymmetry": 0.0, "isotope": "105Pd", "quadrupole_coupling_size_MHz": 30.2, "highest_NQR_line_MHz": 9.07}, "Ag": {"Vzz_1e21_V_per_m2": -2.83, "asymmetry": 0.0}, "Au": {"Vzz_1e21_V_per_m2": 4.95, "asymmetry": 0.0, "Vzz_axis": "along c", "isotope": "197Au", "quadrupole_coupling_size_MHz": 65.5, "highest_NQR_line_MHz": 32.7}}}, "structure": {"cell": {"a": 2.834, "c": 27.779}, "sites": [["Pd", "3a", 0, 0, 0], ["Pd", "3a", 0, 0, 0.2528], ["Ag", "3a", 0, 0, 0.5038], ["Au", "3a", 0, 0, 0.7502]], "relaxed_in": "r²SCAN", "starting_structure": "a calculated one from the Materials Project"}, "ground_state": {"method": "r²SCAN", "program": "our DFT code", "energy_above_hull_meV_per_atom": 55, "magnetic_order": "none"}, "notes_on_the_results": {"notes": ["By Löwdin's projections in our DFT code, Au's d orbitals hold 9.76 electrons, and dxy + dx²−y² − (dxz + dyz)/2 − dz² is −0.01, with z along the axis of Vzz. These counts move charge from anions to cations, so they compare only between sites with like neighbours, and to about 0.03 electron. A positive imbalance makes Vzz more positive, but uneven p orbitals, which aren't counted, often outweigh it.", "The gradient at Pd1 and Pd2 is what is left of large parts that cancel. In our repeats of gradients over 0.3 × 10²¹ V/m² that passed our other checks, our DFT code's and VASP's sizes differed by over a quarter at 3 of 36 sites of Pd.", "The gradient at Au is less sure than the known error says. Those of linear gold(I) were 11 to 38% too small, and those of square-planar gold(III) up to 1.9 mm/s off, most of all where the measured one is near zero.", "At Pd1, Pd2 and Ag, a coarser mesh of k-points may change the gradient by up to a quarter, or by 0.04 × 10²¹ V/m² where it is small.", "The remaining notes are on the crystal's structure and ground state.", "The crystal lies 55 meV per atom above another structure of this formula, one built by analogy with a form of LiPd₂Au, in space group Imma."]}, "run_times": {"this_property": ["Our DFT code, r²SCAN single point with electric field gradients (4 atoms, 16,000 k-points): 2.1 min on 4 vCPUs (Intel Xeon).", "Our DFT code, r²SCAN single point with electric field gradients on a coarser k-mesh as a check (4 atoms, 6,912 k-points): 54 s on 4 vCPUs (Intel Xeon).", "Our DFT code, r²SCAN single point (4 atoms, 3,456 k-points): 52 s on 4 vCPUs (Intel Xeon).", "Together these used 15 vCPU-minutes."]}}